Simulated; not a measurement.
{"formula": "ZrIrSi", "space_group": "Pnma", "property": "plasma frequency and Fermi velocity", "method": {"name": "r²SCAN", "program": "The DFT code and BoltzTraP2 26.3.1", "known_error": "In our tests on 28 metals, its plasma frequencies missed the measured ones by 13% in the median and were mostly too high, most of all in the magnets Fe and FeSn, at 1.7 and 2.6 times the measured."}, "notes": ["BoltzTraP2 interpolated the bands from 470 irreducible k-points. The sums over the Fermi surface are at 300 K, without spin–orbit coupling. The plasma frequency is Drude's, unscreened. All electrons are taken to have one mean free path λ, which isn't calculated. Correlations that make electrons heavier are left out."], "values": {"plasma_frequency_eV": 2.88, "rms_fermi_velocity_1e5_m_per_s": 3.02, "resistivity_times_mean_free_path_1e-16_ohm_m2": 18.8, "lowest_plasma_frequency_eV": 2.38, "highest_plasma_frequency_eV": 3.32, "resistivity_times_mean_free_path_along_best_axis_1e-16_ohm_m2": 15.3, "resistivity_times_mean_free_path_along_worst_axis_1e-16_ohm_m2": 26.7}, "structure": {"cell": {"a": 6.569, "b": 3.961, "c": 7.395}, "sites": [["Zr", "4c", 0.0172, 0.25, 0.1825], ["Ir", "4c", 0.1509, 0.25, 0.5662], ["Si", "4c", 0.2794, 0.25, 0.8827]], "relaxed_in": "r²SCAN", "starting_structure": "a calculated one from the Materials Project"}, "ground_state": {"method": "r²SCAN", "program": "dft", "energy_above_hull_meV_per_atom": 0, "magnetic_order": "none"}, "notes_on_the_results": {"notes": ["The plasma frequency is 3.32 eV along c, 2.85 along b and 2.38 along a, with a root mean square of 2.88.", "The resistivity times λ is 15.3 × 10⁻¹⁶ Ω m² along c, 17.5 along b and 26.7 along a, with a harmonic mean of 18.8."]}, "run_times": {"this_property": ["r²SCAN single point with band energies, 5 runs (12 atoms, 224 k-points): from 5 s (bands at 81 k-points) to 30 s (bands at 470 k-points) on 16 vCPUs (AMD EPYC), summing to 74 s.", "BoltzTraP2, band interpolation and Boltzmann transport, 3 runs (12 atoms, 5 bands): from 2 s (81 irreducible k-points) to 3 s (470 irreducible k-points) on 4 vCPUs (Intel Xeon), summing to 7 s.", "Together these used 20 vCPU-minutes."]}}